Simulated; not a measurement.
{"formula": "CaCoGe3", "space_group": "I4mm", "property": "relaxed structure and formation energy", "method": {"name": "r²SCAN", "program": "dft", "known_error": "On alloys and other crystals with few anions or none in our tests, it missed measured formation enthalpies by 0.05 eV per atom and volumes by 1.5% on average. Its competing phases and elements may have used any of our builds. Put on one zero, their energies agreed within 0.13 meV per atom in nine of ten, but about one magnetic run in fifty ended in another state."}, "notes": ["A learned potential took the relaxation's first steps, and DFT finished it. No distortion of lower symmetry was looked for, except any that an order of spins or orbitals brings, so the crystal may be unstable against one.", "The hull is built from a list of measured and predicted phases of these elements, in the same method. Most of those were relaxed by a learned potential and then loosely by DFT, which in a few left the potential's cell as it was.", "In our tests the cohesive energies of 22 transition metals missed by 0.4 eV per atom on average, and a compound carries its elements' errors in proportion.", "The states at the Fermi level are averaged over about 0.1 eV.", "A label such as Ge1 counts that element's sites, in the structure's order.", "The formation energy is relative to fcc Ca, ferromagnetic fcc Co (lower in r²SCAN than its usual form) and diamond Ge.", "Our list of phases has no other structure of this formula, so none was compared.", "r²SCAN puts the magnetic metals Cr, Fe and Co too low in energy beside many of their compounds, so one that has been made can seem unstable, most of all where that element is among its competing phases. In our tests, the formation energies of CoSb, Co₂P, Zr₂Co, HfCo₂, FeGe, FeSi and Cr₃Si lay about 0.1 to 0.2 eV per atom above measured ones, but those of Pt's alloys with Cr or Fe (CrPt₃, FePt, FePt₃ and Fe₃Pt) lay about as far below."], "values": {"formation_energy_eV_per_atom": -0.347, "energy_above_hull_meV_per_atom": 31, "cohesive_energy_eV_per_atom": 4.04, "band_gap_eV": 0.0, "states_at_fermi_level_per_eV_per_atom": 0.36, "unenhanced_sommerfeld_coefficient_mJ_per_K2_per_mol_of_atoms": 0.85, "density_g_per_cm3": 5.91, "volume_Å3_per_atom": 17.82, "magnetic_order": "none", "dimensions_of_bonding": 3, "is_polar": true, "nearest_neighbours_Å": {"Co–Ge": 2.24, "Ca–Ge": 3.1}, "neighbours": {"Ca": "12 Ge (4 at 3.10, 4 at 3.23 and 4 at 3.26 Å) and 5 Co (1 at 3.36 and 4 at 3.38 Å)", "Co": "5 Ge (1 at 2.24 and 4 at 2.33 Å) and 5 Ca (1 at 3.36 and 4 at 3.38 Å)", "Ge1": "1 Co at 2.24 Å, 4 Ge at 2.74 Å and 4 Ca at 3.10 Å", "Ge2": "2 Co at 2.33 Å (133° apart), 6 Ge (2 at 2.74 and 4 at 3.02 Å) and 4 Ca (2 at 3.23 and 2 at 3.26 Å) [distorted cuboctahedron]"}, "lowest_mixture_of_other_formulas": [{"formula": "CaGe2", "space_group": "R-3m", "share_of_atoms": 0.6, "formation_energy_eV_per_atom": -0.56, "structure_is_from": "the Materials Project"}, {"formula": "CoGe", "space_group": "Pnma", "share_of_atoms": 0.4, "formation_energy_eV_per_atom": -0.104, "structure_is_by_analogy": true}], "energy_above_that_mixture_meV_per_atom": 31}, "structure": {"cell": {"a": 4.266, "c": 9.791}, "sites": [["Ca", "2a", 0, 0, 0], ["Co", "2a", 0, 0, 0.3434], ["Ge", "2a", 0, 0, 0.5722], ["Ge", "4b", 0, 0.5, 0.2483]], "relaxed_in": "r²SCAN", "before_relaxation": {"source": "a calculated one from the Alexandria database", "space_group": "I4mm", "cell": {"a": 4.31, "c": 9.879}, "sites": [["Ca", "2a", 0, 0, 0], ["Co", "2a", 0, 0, 0.3449], ["Ge", "2a", 0, 0, 0.5743], ["Ge", "4b", 0, 0.5, 0.2494]]}}, "notes_on_the_results": {"notes": ["The relaxed crystal is itself among the listed phases, one from Alexandria.", "No lower state came from starting with parallel or opposed spins."]}, "run_times": {"relaxation_and_ground_state": ["The learned potential PET-OMat, first guess at the structure, which DFT may not use (5 atoms): 10 s on 4 vCPUs (AMD EPYC).", "r²SCAN single point, 11 runs: from 6 s (5 atoms, 392 k-points, light settings) to 27 s (10 atoms, 216 k-points, spin-polarised, light settings) on 4 vCPUs (AMD EPYC), summing to 2.1 min.", "r²SCAN single point (10 atoms, 256 k-points, spin-polarised, light settings): 16 s on 16 vCPUs (AMD EPYC).", "r²SCAN relaxation (5 atoms, 400 k-points, 5 steps): 13 s on 4 vCPUs (AMD EPYC).", "r²SCAN single point with band energies (5 atoms, 512 k-points, bands at 210 k-points): 23 s on 4 vCPUs (AMD EPYC).", "Together these used 16 vCPU-minutes."]}}